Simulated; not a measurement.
{"formula": "TlCePdSe3", "space_group": "P2_1/m", "property": "orbital make-up of the electronic states", "method": {"name": "r²SCAN+rVV10, with Löwdin's projections of the states", "program": "our DFT code", "known_error": "In our tests on 61 crystals, our DFT code and VASP agreed within 0.05 eV on a centre and 1 point on a share nine times in ten, but another choice of orbitals often changes a share by 10 to 60% of itself, and typically moves a centre by 0.1 eV, or by 0.3 for an early metal's d and 0.7 for a metal's p."}, "notes": ["Our DFT code projects the states on free atoms' orbitals, made orthogonal by Löwdin's method, and our own script averages over energy, so counts and shares are approximate.", "A shell's centre is the mean energy of the middle 80% of its filled states, over all its element's atoms, and its marks are the means around their 10% and 90% points. Its count includes its share of the bonds, so a formally empty shell has one too.", "Energies are from the Fermi level, and states are counted down to −12 eV, or −17 for Tl 6s, Tl 6p, Ce 5d and Se 4p. A shell may have gaps between its marks, so its centre is a mean and needn't be a level. Weight in a distant band can pull a mark far out, and the centre too.", "Densities of states are of both spins, and are converged to about 5%, except beside narrow peaks and in dips. Those at the Fermi level are averaged over about 0.1 eV, so beside a steep edge they take in its tail.", "The rest of the states lies in shells that aren't named, such as most elements' outer s, or in no orbital, as between the atoms. Most metals' empty p shells aren't projected on, so their neighbours' counts and shares take in part of that weight.", "The d shell of Ce is wide enough to take in part of the neighbours' states, so its weight in the filled states and at the Fermi level can be too high.", "These states are calculated without spin–orbit coupling, which would split Ce 4f, Se 4p and Tl 6p.", "The remaining notes are on the crystal's structure and ground state.", "r²SCAN leaves the 4f electron of trivalent Ce at the Fermi level, which can make an insulator a metal. A partly filled 4f shell has several states in r²SCAN, and a calculation can end in one that is up to 0.1 eV per atom above the lowest."], "values": {"filled_shells": {"Tl 6s": {"electrons_per_atom": 1.9, "centre_eV": -4.66, "lower_mark_eV": -6.1, "upper_mark_eV": -1.4}, "Tl 6p": {"electrons_per_atom": 1.0, "centre_eV": null, "lower_mark_eV": null, "upper_mark_eV": -1.1}, "Ce 5d": {"electrons_per_atom": 2.2, "centre_eV": null, "lower_mark_eV": null, "upper_mark_eV": -1.2}, "Ce 4f": {"electrons_per_atom": 1.0, "centre_eV": -1.1, "lower_mark_eV": -2.4, "upper_mark_eV": -0.3}, "Pd 4d": {"electrons_per_atom": 9.1, "centre_eV": -2.73, "lower_mark_eV": -4.7, "upper_mark_eV": -0.8}, "Se 4p": {"electrons_per_atom": 4.4, "centre_eV": -2.7, "lower_mark_eV": -4.9, "upper_mark_eV": -0.9}}, "states_at_the_fermi_level_per_eV_per_atom": 0.27, "mean_states_per_eV_per_atom_in_ranges_from_the_fermi_level": {"−1.5 to 0 eV": 0.68, "−0.3 to 0 eV": 0.35, "0 to 0.3 eV": 0.4, "0 to 1.5 eV": 1.67}, "shares_at_the_fermi_level_percent": {"Se 4p": 33, "Pd 4d": 29, "Ce 4f": 28, "Ce 5d": 4, "Tl 6p": 2, "Tl 6s": 1, "the rest": 3}, "states_at_the_fermi_level_per_eV_per_atom_of_its_element": {"Tl 6s": 0.021, "Tl 6p": 0.025, "Ce 5d": 0.06, "Ce 4f": 0.45, "Pd 4d": 0.47, "Se 4p": 0.18}}, "structure": {"cell": {"a": 8.744, "b": 4.245, "c": 9.301, "beta": 106.25}, "sites": [["Tl", "2e", 0.1949, 0.25, 0.2307], ["Ce", "2e", 0.6863, 0.25, 0.1618], ["Pd", "2e", 0.0932, 0.25, 0.5716], ["Se", "2e", 0.1103, 0.25, 0.8671], ["Se", "2e", 0.5421, 0.25, 0.839], ["Se", "2e", 0.7876, 0.25, 0.4802]], "relaxed_in": "r²SCAN+rVV10", "starting_structure": "a calculated one from the Alexandria database"}, "ground_state": {"method": "r²SCAN+rVV10", "program": "our DFT code", "energy_above_hull_meV_per_atom": 102, "magnetic_order": "none"}, "notes_on_the_results": {"notes": ["Part of Tl 6p lies far down, among the s bands, which pull its lower mark down to −12.7 eV, and can pull its centre too, which comes out at −4.28 eV, so neither is given as a value.", "Part of Ce 5d lies far down, among the s bands, which pull its lower mark down to −11.4 eV, and can pull its centre too, which comes out at −3.52 eV, so neither is given as a value.", "Within 1.5 eV of the Fermi level the density of states, per eV and atom and averaged over about 0.1 eV, is highest (4.67) at +0.45 eV. It stays above half of that from +0.33 to +0.78 eV. Within 1.5 eV of the Fermi level it is lowest (0.000) at the upper end of that range."]}, "run_times": {"this_property": ["Our DFT code, r²SCAN+rVV10 single point with density of states (12 atoms, 180 k-points, 1,024-point k-mesh for the density of states): 2.0 min on 16 vCPUs (Intel Xeon)."]}}